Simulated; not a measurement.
{"material": "monolayer SnO on Au(100)", "family": "contacts to monolayer semiconductors", "design": {"channel": "SnO", "contact": "Au", "face": "(100)"}, "system": "monolayer SnO on Au(100)", "channel": "SnO", "contact": "Au", "contact_structure": "fcc", "contact_face": "(100)", "method": "One unstrained sheet on a slab of the contact, relaxed in r²SCAN+rVV10 by our DFT code, with 0.1 eV of Gaussian smearing, from a structure that the learned potential PET-MAD had chosen and relaxed. The free sheet's HSE06 band edges, with spin–orbit shifts from r²SCAN in VASP, are placed by the electrostatic potential at the sheet's innermost atoms. The values are the cells' weighted mean.", "check_against_measurements": {"summary": "Against published spectra of 18 monolayers on clean conductors (such as those of Bruix et al.), hole barriers were 0.20 eV off (root mean square, and 0.64 at worst), and the change from one channel to another 0.13 eV off, while three monolayer transistors' electron barriers (Xing et al. and Liu et al.) were 0.16 to 0.63 eV under the calculated ones. The change from one contact to another is much less sure: in those spectra it was 0.23 eV off, no better than predicting no change (0.20), and in devices, mostly of thicker flakes that were calculated as one sheet, it was 0.34 eV off against 0.42, a gain that rests on one laboratory's series, with only 5 of 14 large calculated changes measured at half their size or more. One more measured contact gave no result, as its relaxation didn't settle. A later comparison, with one spectrum each of MoSSe, WSSe, PtTe₂, phosphorene, arsenene and PbI₂ (such as that of Sakano et al.), was worse: their hole barriers were 0.38 eV off (0.73 for phosphorene), and a change of channel 0.41 eV, against 0.73 for predicting none. Beyond those, only the dichalcogenides of Mo and W, PtSe₂, InSe and GaSe were compared. The other properties, the metallic compounds and most of the other contacts weren't.", "properties": {"electron barrier": {"bar": "missed, with an error of 0.23 eV in a change of contact in spectra, against 0.20 for predicting no change, though it met the bar in devices and, over all the spectra, for a change of channel", "least_change_taken_as_resolved": "0.45 eV"}, "hole barrier": {"bar": "missed, with an error of 0.23 eV in a change of contact in spectra, against 0.20 for predicting no change, though it met the bar in devices and, over all the spectra, for a change of channel", "least_change_taken_as_resolved": "0.45 eV"}}, "failed": {"a barrier's change between two contacts, against spectra": "an error in a change of 0.23 eV, against a bar of 0.40 and 0.20 for predicting no change, though it beat that against devices"}}, "limits": "This is an ideal, clean and static contact to an undoped sheet, unlike a metal that is evaporated straight onto one. The free sheet's edges are moved rigidly, which leaves out the contact's screening of the gap and the mixing of their states. Barriers read from transistors can be far lower. Only pure Fe, Co and Ni have spin, and no charge density wave is looked for, though a contact's free top layer can relax into one. The sheet can shift one thin slab's work function by up to about 0.3 eV.", "caution": "Some of these results are doubtful; see the notes after them.", "definitions": "The electron barrier is the sheet's conduction edge less the Fermi level, and the hole barrier the Fermi level less its valence edge. The spacing is between the two facing planes of atoms. The work of separation parts the two without letting either relax.", "free_sheet": {"structure": "litharge type", "lattice_A": [3.755, 3.755], "ionisation_energy_eV": 6.131, "electron_affinity_eV": 2.143}, "values": {"electron_barrier_eV": 1.568, "hole_barrier_eV": 2.42, "work_function_of_slab_underside_eV": 5.114, "vacuum_level_change_on_adding_sheet_eV": -1.323, "rigid_work_of_separation_J_per_m2": 1.25, "spacing_between_outer_planes_A": 2.3}, "cells": [{"contact_thickness": "5 planes", "contact_strains": [0.0239, 0.0239], "area_A2": 70.5, "weight": 0.5, "values": {"electron_barrier_eV": 1.563, "hole_barrier_eV": 2.426, "work_function_of_slab_underside_eV": 5.116, "vacuum_level_change_on_adding_sheet_eV": -1.333, "rigid_work_of_separation_J_per_m2": 1.313, "spacing_between_outer_planes_A": 2.291}, "largest_force_eV_per_A": 0.01, "structure_from_learned_potential": {"cell_A": [[3.755, 7.51, 0.0], [-7.51, 3.755, 0.0], [0.0, 0.0, 26.723]], "symbols": ["Sn", "Sn", "O", "O", "Sn", "Sn", "O", "O", "Sn", "Sn", "O", "O", "Sn", "Sn", "O", "O", "Sn", "Sn", "O", "O", "Au", "Au", "Au", "Au", "Au", "Au", "Au", "Au", "Au", "Au", "Au", "Au", "Au", "Au", "Au", "Au", "Au", "Au", "Au", "Au", "Au", "Au", "Au", "Au", "Au", "Au", "Au", "Au", "Au", "Au", "Au", "Au", "Au", "Au", "Au", "Au", "Au", "Au", "Au", "Au"], "positions_A": [[-9.443, 11.303, 19.713], [-7.505, 13.204, 17.534], [-9.408, 13.222, 18.576], [-7.526, 11.306, 18.587], [-9.41, 15.13, 19.716], [-7.486, 16.928, 17.313], [-9.418, 16.956, 18.441], [-7.492, 15.098, 18.584], [-5.624, 7.571, 19.614], [-3.726, 9.475, 17.317], [-5.59, 9.45, 18.439], [-3.753, 7.534, 18.429], [-5.604, 11.275, 19.72], [-3.78, 13.181, 17.332], [-5.614, 13.189, 18.592], [-3.756, 11.332, 18.53], [-5.584, 15.108, 19.723], [-3.78, 16.985, 17.335], [-5.636, 16.959, 18.529], [-3.754, 15.119, 18.451], [1.04, 6.579, 15.034], [1.883, 3.755, 15.063], [-2.814, 8.348, 15.045], [-1.876, 5.632, 15.117], [-0.953, 2.916, 15.032], [-0.003, 0.019, 15.116], [-4.792, 4.683, 15.043], [-3.765, 1.866, 14.978], [-1.877, 0.939, 13.019], [2.816, 5.632, 13.019], [-5.632, 2.816, 13.019], [-0.939, 7.51, 13.019], [0.0, 4.694, 13.019], [0.939, 1.877, 13.019], [-3.755, 6.571, 13.019], [-2.816, 3.755, 13.019], [-0.939, 2.816, 10.993], [0.0, 0.0, 10.993], [-4.694, 4.694, 10.993], [-3.755, 1.877, 10.993], [0.939, 6.571, 10.993], [1.877, 3.755, 10.993], [-2.816, 8.448, 10.993], [-1.877, 5.632, 10.993], [0.0, 4.694, 8.969], [0.939, 1.877, 8.969], [-3.755, 6.571, 8.969], [-2.816, 3.755, 8.969], [-1.877, 0.939, 8.969], [2.816, 5.632, 8.969], [-5.632, 2.816, 8.969], [-0.939, 7.51, 8.969], [0.939, 6.571, 7.0], [1.877, 3.755, 7.0], [-2.816, 8.448, 7.0], [-1.877, 5.632, 7.0], [-0.939, 2.816, 7.0], [0.0, 0.0, 7.0], [-4.694, 4.694, 7.0], [-3.755, 1.877, 7.0]]}, "structure_after_dft": {"cell_A": [[3.755, 7.51, 0.0], [-7.51, 3.755, 0.0], [0.0, 0.0, 26.723]], "symbols": ["Sn", "Sn", "O", "O", "Sn", "Sn", "O", "O", "Sn", "Sn", "O", "O", "Sn", "Sn", "O", "O", "Sn", "Sn", "O", "O", "Au", "Au", "Au", "Au", "Au", "Au", "Au", "Au", "Au", "Au", "Au", "Au", "Au", "Au", "Au", "Au", "Au", "Au", "Au", "Au", "Au", "Au", "Au", "Au", "Au", "Au", "Au", "Au", "Au", "Au", "Au", "Au", "Au", "Au", "Au", "Au", "Au", "Au", "Au", "Au"], "positions_A": [[-9.442, 11.303, 19.646], [-7.505, 13.197, 17.453], [-9.399, 13.221, 18.517], [-7.529, 11.306, 18.529], [-9.402, 15.127, 19.644], [-7.478, 16.931, 17.234], [-9.419, 16.952, 18.368], [-7.485, 15.088, 18.518], [-5.625, 7.565, 19.536], [-3.73, 9.474, 17.24], [-5.592, 9.445, 18.374], [-3.752, 7.531, 18.363], [-5.608, 11.268, 19.653], [-3.777, 13.166, 17.254], [-5.618, 13.177, 18.532], [-3.752, 11.324, 18.483], [-5.583, 15.098, 19.651], [-3.786, 16.977, 17.258], [-5.632, 16.956, 18.482], [-3.755, 15.112, 18.38], [1.066, 6.595, 14.976], [1.886, 3.758, 14.994], [-2.793, 8.324, 14.985], [-1.871, 5.63, 15.086], [-0.967, 2.941, 14.974], [-0.003, 0.027, 15.086], [-4.816, 4.667, 14.982], [-3.763, 1.872, 14.889], [-1.877, 0.939, 12.992], [2.816, 5.632, 12.992], [-5.632, 2.816, 12.992], [-0.939, 7.51, 12.992], [0.0, 4.694, 12.992], [0.939, 1.877, 12.992], [-3.755, 6.571, 12.992], [-2.816, 3.755, 12.992], [-0.939, 2.816, 11.025], [0.0, 0.0, 11.025], [-4.694, 4.694, 11.025], [-3.755, 1.877, 11.025], [0.939, 6.571, 11.025], [1.877, 3.755, 11.025], [-2.816, 8.448, 11.025], [-1.877, 5.632, 11.025], [0.0, 4.694, 9.059], [0.939, 1.877, 9.059], [-3.755, 6.571, 9.059], [-2.816, 3.755, 9.059], [-1.877, 0.939, 9.059], [2.816, 5.632, 9.059], [-5.632, 2.816, 9.059], [-0.939, 7.51, 9.059], [0.939, 6.571, 7.125], [1.877, 3.755, 7.125], [-2.816, 8.448, 7.125], [-1.877, 5.632, 7.125], [-0.939, 2.816, 7.125], [0.0, 0.0, 7.125], [-4.694, 4.694, 7.125], [-3.755, 1.877, 7.125]]}}, {"contact_thickness": "6 planes", "contact_strains": [0.0239, 0.0239], "area_A2": 70.5, "weight": 0.5, "values": {"electron_barrier_eV": 1.574, "hole_barrier_eV": 2.414, "work_function_of_slab_underside_eV": 5.113, "vacuum_level_change_on_adding_sheet_eV": -1.313, "rigid_work_of_separation_J_per_m2": 1.188, "spacing_between_outer_planes_A": 2.308}, "largest_force_eV_per_A": 0.021, "structure_from_learned_potential": {"cell_A": [[3.755, 7.51, 0.0], [-7.51, 3.755, 0.0], [0.0, 0.0, 28.746]], "symbols": ["Sn", "Sn", "O", "O", "Sn", "Sn", "O", "O", "Sn", "Sn", "O", "O", "Sn", "Sn", "O", "O", "Sn", "Sn", "O", "O", "Au", "Au", "Au", "Au", "Au", "Au", "Au", "Au", "Au", "Au", "Au", "Au", "Au", "Au", "Au", "Au", "Au", "Au", "Au", "Au", "Au", "Au", "Au", "Au", "Au", "Au", "Au", "Au", "Au", "Au", "Au", "Au", "Au", "Au", "Au", "Au", "Au", "Au", "Au", "Au", "Au", "Au", "Au", "Au", "Au", "Au", "Au", "Au"], "positions_A": [[-5.639, 7.545, 21.634], [-3.738, 9.445, 19.337], [-5.605, 9.42, 20.452], [-3.767, 7.506, 20.45], [-5.619, 11.24, 21.739], [-3.795, 13.151, 19.354], [-5.627, 13.157, 20.615], [-3.768, 11.298, 20.551], [-1.843, 3.813, 21.746], [-0.04, 5.69, 19.349], [-1.897, 5.663, 20.552], [-0.015, 3.827, 20.472], [-1.946, 7.517, 21.735], [-0.01, 9.418, 19.556], [-1.911, 9.436, 20.6], [-0.031, 7.519, 20.606], [-1.916, 11.344, 21.741], [0.01, 13.142, 19.343], [-1.926, 13.173, 20.468], [0.002, 11.312, 20.611], [1.038, 6.58, 17.057], [1.876, 3.758, 17.084], [-2.811, 8.344, 17.062], [-1.878, 5.629, 17.136], [-0.952, 2.914, 17.056], [-0.002, 0.007, 17.136], [-4.796, 4.687, 17.06], [-3.762, 1.872, 16.998], [-1.877, 0.939, 15.04], [2.816, 5.632, 15.04], [-5.632, 2.816, 15.04], [-0.939, 7.51, 15.04], [0.0, 4.694, 15.04], [0.939, 1.877, 15.04], [-3.755, 6.571, 15.04], [-2.816, 3.755, 15.04], [-0.939, 2.816, 13.012], [0.0, 0.0, 13.012], [-4.694, 4.694, 13.012], [-3.755, 1.877, 13.012], [0.939, 6.571, 13.012], [1.877, 3.755, 13.012], [-2.816, 8.448, 13.012], [-1.877, 5.632, 13.012], [0.0, 4.694, 10.991], [0.939, 1.877, 10.991], [-3.755, 6.571, 10.991], [-2.816, 3.755, 10.991], [-1.877, 0.939, 10.991], [2.816, 5.632, 10.991], [-5.632, 2.816, 10.991], [-0.939, 7.51, 10.991], [0.939, 6.571, 8.97], [1.877, 3.755, 8.97], [-2.816, 8.448, 8.97], [-1.877, 5.632, 8.97], [-0.939, 2.816, 8.97], [0.0, 0.0, 8.97], [-4.694, 4.694, 8.97], [-3.755, 1.877, 8.97], [-1.877, 0.939, 7.0], [2.816, 5.632, 7.0], [-5.632, 2.816, 7.0], [-0.939, 7.51, 7.0], [0.0, 4.694, 7.0], [0.939, 1.877, 7.0], [-3.755, 6.571, 7.0], [-2.816, 3.755, 7.0]]}, "structure_after_dft": {"cell_A": [[3.755, 7.51, 0.0], [-7.51, 3.755, 0.0], [0.0, 0.0, 28.746]], "symbols": ["Sn", "Sn", "O", "O", "Sn", "Sn", "O", "O", "Sn", "Sn", "O", "O", "Sn", "Sn", "O", "O", "Sn", "Sn", "O", "O", "Au", "Au", "Au", "Au", "Au", "Au", "Au", "Au", "Au", "Au", "Au", "Au", "Au", "Au", "Au", "Au", "Au", "Au", "Au", "Au", "Au", "Au", "Au", "Au", "Au", "Au", "Au", "Au", "Au", "Au", "Au", "Au", "Au", "Au", "Au", "Au", "Au", "Au", "Au", "Au", "Au", "Au", "Au", "Au", "Au", "Au", "Au", "Au"], "positions_A": [[-5.64, 7.538, 21.544], [-3.735, 9.451, 19.253], [-5.604, 9.417, 20.386], [-3.762, 7.502, 20.381], [-5.626, 11.238, 21.662], [-3.794, 13.132, 19.263], [-5.635, 13.143, 20.534], [-3.765, 11.295, 20.509], [-1.834, 3.8, 21.662], [-0.046, 5.689, 19.262], [-1.888, 5.661, 20.509], [-0.012, 3.82, 20.388], [-1.943, 7.523, 21.659], [-0.008, 9.416, 19.46], [-1.896, 9.444, 20.526], [-0.037, 7.529, 20.531], [-1.902, 11.347, 21.659], [0.028, 13.141, 19.253], [-1.922, 13.168, 20.384], [0.018, 11.3, 20.529], [1.055, 6.587, 16.977], [1.88, 3.758, 16.962], [-2.801, 8.334, 16.981], [-1.879, 5.632, 17.077], [-0.957, 2.934, 16.974], [-0.001, 0.012, 17.077], [-4.809, 4.676, 16.978], [-3.757, 1.874, 16.894], [-1.877, 0.939, 14.985], [2.816, 5.632, 14.985], [-5.632, 2.816, 14.985], [-0.939, 7.51, 14.985], [0.0, 4.694, 14.985], [0.939, 1.877, 14.985], [-3.755, 6.571, 14.985], [-2.816, 3.755, 14.985], [-0.939, 2.816, 13.018], [0.0, 0.0, 13.018], [-4.694, 4.694, 13.018], [-3.755, 1.877, 13.018], [0.939, 6.571, 13.018], [1.877, 3.755, 13.018], [-2.816, 8.448, 13.018], [-1.877, 5.632, 13.018], [0.0, 4.694, 11.05], [0.939, 1.877, 11.05], [-3.755, 6.571, 11.05], [-2.816, 3.755, 11.05], [-1.877, 0.939, 11.05], [2.816, 5.632, 11.05], [-5.632, 2.816, 11.05], [-0.939, 7.51, 11.05], [0.939, 6.571, 9.084], [1.877, 3.755, 9.084], [-2.816, 8.448, 9.084], [-1.877, 5.632, 9.084], [-0.939, 2.816, 9.084], [0.0, 0.0, 9.084], [-4.694, 4.694, 9.084], [-3.755, 1.877, 9.084], [-1.877, 0.939, 7.14], [2.816, 5.632, 7.14], [-5.632, 2.816, 7.14], [-0.939, 7.51, 7.14], [0.0, 4.694, 7.14], [0.939, 1.877, 7.14], [-3.755, 6.571, 7.14], [-2.816, 3.755, 7.14]]}}], "notes_on_the_results": {"notes": ["the sheet is chemically bound, by over 1 J/m², so mixed states may lie in its gap, and the barriers only say where the free sheet's edges would lie"]}, "run_times": ["starting structure from the learned potential PET-MAD, 2 runs (60 to 68 atoms): 50 to 58 s each on 16 vCPUs (AMD EPYC).", "r²SCAN+rVV10 relaxation in our DFT code, 2 runs (60 to 68 atoms): 183 to 224 s each on 16 vCPUs (AMD EPYC).", "r²SCAN+rVV10 single point in our DFT code (60 atoms): 178 s on 16 vCPUs (AMD EPYC).", "r²SCAN+rVV10 single points on the whole and its two parts in our DFT code (60 atoms): 206 s on 16 vCPUs (Intel Xeon).", "r²SCAN+rVV10 single point in our DFT code (68 atoms): 152 s on 60 vCPUs (AMD EPYC).", "r²SCAN+rVV10 single points on the whole and its two parts in our DFT code (68 atoms): 133 s on 16 vCPUs (Intel Xeon)."]}